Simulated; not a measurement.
{"formula": "La2MnCuAs2O2", "space_group": "P-4m2", "property": "magnetocrystalline anisotropy and orbital moments", "method": {"name": "r²SCAN with spin–orbit coupling, in the projected form, by second variation, summed by tetrahedra", "program": "dft", "known_error": "On 20 ferromagnetic metals in our tests, given their measured structures and orders, it had the measured easy direction for 16 and the anisotropy constant within a factor of two for 10, but another order can reverse its sign. r²SCAN has no unique form for spins that can tilt. On 60 random magnets with small cells, in the DFT code but with smearing, older PAW data and coarser k-meshes, the spin–orbit part in its multicollinear form, which we trust less, differed from the projected form's by a median of 21%, and had the other sign for 6. In the projected form, second variation came within 10% of self-consistent runs for 56 of the 58 of those that had both."}, "notes": ["These values belong to the calculated collinear order, which may well not be the real one, and another order would have others.", "The anisotropy is for 0 K, and includes the dipolar energy. We haven't tested the orbital moments against measurements.", "The remaining notes are on the crystal's structure and ground state.", "r²SCAN can give a metal moments that are too large, or that the real one lacks, and can choose the wrong order."], "caution": "The crystal's structure or ground state is in some doubt; see the notes after the results.", "structure": {"cell": {"a": 4.099, "c": 8.883}, "sites": [["La", "2g", 0, 0.5, 0.3636], ["Mn", "1a", 0, 0, 0], ["Cu", "1b", 0.5, 0.5, 0], ["As", "2g", 0, 0.5, 0.8411], ["O", "1c", 0.5, 0.5, 0.5], ["O", "1d", 0, 0, 0.5]], "relaxed_in": "r²SCAN", "starting_structure": "a calculated one from the Open Quantum Materials Database"}, "values": {"anisotropy_constant_MJ_per_m3": -0.12, "anisotropy_energy_meV_per_magnetic_atom": -0.11, "easy_plane_at_right_angles_to": "c", "direction_is_clear_of_the_k_point_error": true, "field_that_turns_it_out_of_the_plane_T": 0.99, "spin_magnetisation_T": 0.31, "orbital_moments_μB": {"spins along c": {"Mn": 0.016, "As": 0.005}, "spins along a": {"Mn": 0.018, "As": 0.007}}}, "ground_state": {"method": "r²SCAN", "program": "dft", "energy_above_hull_meV_per_atom": 0, "magnetic_order": "ferromagnetic", "kind_of_order_is_decided_in_this_method": false}, "notes_on_the_results": {"notes": ["Spin–orbit coupling is added to the collinear state by second variation. In r²SCAN the spin moments within atomic spheres are Mn 3.82, As −0.08 μB.", "The spins lie in the plane at right angles to c. Along c they cost 0.114 meV per magnetic atom more, so K = −0.123 MJ/m³, to within about 0.038 from the k-points and how they are summed.", "In meV per magnetic atom, the energy along a less that along c is made of −0.085 from spin–orbit coupling in second variation with smearing, +0.015 from removing the smearing and −0.045 from the dipolar fields between the atoms (without a sample's shape). Half the change in each element's spin–orbit energy is La −0.085, Mn +0.056, Cu −0.042, As −0.016, O +0.001. That splits what two elements cause together equally between them, and would add up to the first part if second order were exact.", "Orbital moments are means over a site's atoms, projected on orthogonalised (Löwdin) atomic orbitals, in second variation, and positive where parallel to the atom's spin.", "As a magnet it has no easy axis, and so no magnetic hardness.", "The dipolar part is summed over the spin density of the run without spin–orbit coupling. It leaves out each atom's field on itself, taking an atom to be all the points that lie nearest to it. With touching spheres as the atoms, it would be −0.040 meV per magnetic atom, in place of −0.045.", "In its projected form, r²SCAN sees the spin density only along the direction that is being tested, so a tilt of the spins away from that direction has no exchange field.", "The finest k-mesh has 3,240 points. The directions' energies are summed on it by tetrahedra, which have no smearing but converge more slowly with the k-mesh. The density, the spin and orbital moments and the elements' shares have a Gaussian smearing of 0.1 eV. The PAW data and the cutoff, of 594 eV, are the defaults of the DFT code.", "The remaining notes are on the crystal's structure and ground state.", "The magnetic order is undecided, since the lowest states are too close to rank with confidence."]}, "run_times": {"this_property": ["r²SCAN single point (8 atoms, 405 k-points, spin-polarised): 70 s on 4 vCPUs (Intel Xeon).", "NumPy and SciPy, dipolar sum over the spin density: 8 s on 4 vCPUs (Intel Xeon).", "r²SCAN single point with force-theorem magnetic anisotropy, continued from the converged state (8 atoms, 405 k-points, 3,240-point k-mesh for the non-self-consistent bands, spin-polarised): 9.9 min on 4 vCPUs (Intel Xeon).", "Together these used 45 vCPU-minutes."]}}